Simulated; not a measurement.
{"formula": "Mg2SbO2(AsO4)", "space_group": "Cmcm", "property": "electronic permittivity and Born charges", "method": {"name": "HSE06 perturbation theory, with the ions held, on the structure from r²SCAN", "program": "dft", "known_error": "In our tests of HSE06 on 19 crystals without moments, the electronic permittivity was typically 2% from the measured one, and at worst 35% too low."}, "notes": ["The indices and the reflectance, at normal incidence, hold well below the gap and above the vibrations, and the polarisability is by Clausius and Mossotti's relation. A single permittivity is a mean over directions, and the single index and the reflectance follow from the mean electronic permittivity. The principal indices are listed lowest first, and the birefringence is their spread.", "Tensors have x along a and y in the plane of a and b, and a Born tensor is that of the atom at its site's listed position, with a row for each direction of the field. An element's sites are numbered in the structure's order.", "The structure's stability wasn't tested in HSE06.", "The values leave out spin–orbit coupling.", "The remaining notes are on the crystal's structure and ground state.", "The gap in r²SCAN is typically 20 to 30% too narrow, by our tests."], "values": {"electronic_permittivity": 3.21, "refractive_index": 1.79, "principal_refractive_indices": [1.747, 1.748, 1.873], "birefringence": 0.126, "reflectance_below_the_gap": 0.08, "electronic_polarisability_Å3_per_formula_unit": 13.1, "electronic_permittivity_tensor": [[3.06, 0, 0], [0, 3.05, 0], [0, 0, 3.51]], "born_charges_e": [{"site": "Mg", "mean": 2.22, "tensor": [[2.44, -0.2, 0], [-0.28, 2.1, 0], [0, 0, 2.13]]}, {"site": "Sb", "mean": 3.23, "tensor": [[2.42, 0, 0], [0, 2.71, 0], [0, 0, 4.57]]}, {"site": "As", "mean": 3.41, "tensor": [[3.3, 0, 0], [0, 3.39, 0], [0, 0, 3.55]]}, {"site": "O1", "mean": -2.03, "tensor": [[-1.71, 0, 0], [0, -1.69, 0.38], [0, 1.18, -2.7]]}, {"site": "O2", "mean": -1.79, "tensor": [[-1.63, 0, 0], [0, -1.63, 0.43], [0, 0.55, -2.13]]}, {"site": "O3", "mean": -1.72, "tensor": [[-1.97, 0.34, 0], [0.34, -1.83, 0], [0, 0, -1.36]]}]}, "structure": {"cell": {"a": 7.891, "b": 12.325, "c": 5.33}, "sites": [["Mg", "8g", 0.1937, 0.0949, 0.25], ["Sb", "4c", 0, 0.4168, 0.25], ["As", "4c", 0, 0.8005, 0.25], ["O", "8e", 0.3378, 0, 0], ["O", "8f", 0, 0.1158, 0.0033], ["O", "8g", 0.1758, 0.7269, 0.25]], "relaxed_in": "r²SCAN", "starting_structure": "a calculated one from the Open Quantum Materials Database"}, "ground_state": {"method": "r²SCAN", "program": "dft", "energy_above_hull_meV_per_atom": 36, "magnetic_order": "none"}, "run_times": {"this_property": ["HSE06 single point (20 atoms, 12 k-points): 11 s on 16 vCPUs (Intel Xeon).", "HSE06 DFPT permittivity and Born charges with their ground state (20 atoms, 12 k-points, further k-points of its own for the field's response): 87 s on 16 vCPUs (Intel Xeon).", "Together these used 26 vCPU-minutes."]}}